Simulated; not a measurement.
{"formula": "NiSc2NpO8", "space_group": "C2/m", "property": "magnetic ground state among collinear orders", "method": {"name": "r²SCAN+U (U = 2.4 eV on Ni and 1 eV on Np)", "program": "dft", "known_error": "On oxides and halides with a U in our tests, it told rightly whether a magnet has a net moment or is an antiferromagnet in 158 of 184, missed measured ordered moments by 0.3 μB on average, and gave an order to 10 of 11 that really have none."}, "notes": ["The moments are spins alone, and a site's is that within a sphere whose radius is about 0.4 of its atom's shortest bond.", "A label such as O1 counts that element's sites, in the structure's order.", "The values with spin–orbit coupling rest on a further run, with no atom moved and the spins started along c. All the others leave it out.", "In our tests on oxides, the gap in r²SCAN with a U missed measured ones by 0.5 eV on average, and was about as often too wide as too narrow."], "caution": "Some of these results are doubtful; see the notes after them.", "structure": {"cell": {"a": 6.943, "b": 6.531, "c": 6.406, "beta": 94.85}, "sites": [["Ni", "2a", 0, 0, 0], ["Sc", "4i", 0.4751, 0, 0.2286], ["Np", "2c", 0, 0, 0.5], ["O", "4g", 0, 0.2909, 0], ["O", "4h", 0, 0.3036, 0.5], ["O", "4i", 0.1776, 0, 0.2373], ["O", "4i", 0.1984, 0, 0.7219]], "relaxed_in": "r²SCAN+U (U = 2.4 eV on Ni and 1 eV on Np)", "starting_structure": "a calculated one from the Alexandria database"}, "values": {"magnetic_order": "ferromagnetic", "kind_of_order_is_decided_in_this_method": false, "net_moment_μB_per_formula_unit": 1.0, "magnetisation_T": 0.081, "site_moments_μB": {"Ni": 1.03, "O1": -0.05, "O3": -0.05, "O4": 0.03}, "with_spin_orbit": {"sizes_of_spin_moments_μB": {"Ni": 1.03}, "net_spin_moment_μB_per_formula_unit": 1.0}, "without_it_on_the_same_k_points": {"sizes_of_spin_moments_μB": {"Ni": 1.03}, "net_spin_moment_μB_per_formula_unit": 1.0}, "list_of_orders": [{"order": "parallel spins", "energy_meV_per_magnetic_atom": 0}, {"order": "spins opposed in none of the Ni–Ni pairs at 4.77 Å and all at 6.41 Å", "energy_meV_per_magnetic_atom": 0.2}, {"order": "spins opposed in all of the Ni–Ni pairs at 4.77 Å and none at 6.41 Å", "energy_meV_per_magnetic_atom": 0.3}, {"order": "spins opposed in all of the Ni–Ni pairs at 4.77 Å and all at 6.41 Å", "energy_meV_per_magnetic_atom": 0.5}]}, "ground_state": {"method": "r²SCAN+U", "program": "dft", "energy_above_hull_meV_per_atom": 144}, "notes_on_the_results": {"notes": ["By their coarse meshes of k-points, the list's energies can be several meV off.", "The lowest orders that were compared lie within 1 meV per magnetic atom of each other, so in this method the crystal would order only below about 10 K, if at all, unless other pairs of spins couple more strongly.", "The magnetic order is undecided, since the lowest states are too close to rank with confidence. One of them has opposed spins and no net moment, and the values are for another.", "This is the lowest state found from seven collinear starts. The list's distances and energies, per Ni, are from rougher runs with fewer k-points, on the structure relaxed from parallel spins. With the full k-points, and relaxed only where that promised a gain, the best other state lies 0.2 meV per Ni higher. The gap depends on the order: in r²SCAN+U and on the same k-points, another state, with opposed spins and no net moment, has a gap that is 0.14 eV wider. In the rougher runs, an opposed order at +0.8 meV per Ni has a gap in r²SCAN+U that is 0.25 eV wider than parallel spins'. The list leaves out further states, from +0.8 up.", "The electrons with a U may settle in several states, and this is the lowest that a search found in this cell."]}}